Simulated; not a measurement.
{"formula": "AgFe(SeO3)2", "space_group": "Pna2_1", "property": "magnetic ground state among collinear orders", "method": {"name": "r²SCAN+U (U = 2.5 eV on Fe)", "program": "dft", "known_error": "On oxides and halides with a U in our tests, it told rightly whether a magnet has a net moment or is an antiferromagnet in 158 of 184, missed measured ordered moments by 0.3 μB on average, and gave an order to 10 of 11 that really have none. Its competing phases and elements may have used one too. Put on one zero, their energies agreed within 0.13 meV per atom in nine of ten, but about one magnetic run in fifty ended in another state."}, "notes": ["The moments are spins alone, and a site's is that within a sphere whose radius is about 0.4 of its atom's shortest bond.", "A label such as O1 counts that element's sites, in the structure's order.", "In our tests on oxides, the gap in r²SCAN with a U missed measured ones by 0.5 eV on average, and was about as often too wide as too narrow."], "caution": "Some of these results are doubtful; see the notes after them.", "structure": {"cell": {"a": 13.939, "b": 5.279, "c": 7.684}, "sites": [["Ag", "4a", 0.1202, 0.1247, 0], ["Fe", "4a", 0.1263, 0.7949, 0.4857], ["Se", "4a", 0.0276, 0.3071, 0.6689], ["Se", "4a", 0.2218, 0.2763, 0.3058], ["O", "4a", 0.0109, 0.5821, 0.5554], ["O", "4a", 0.037, 0.0953, 0.5004], ["O", "4a", 0.0869, 0.7585, 0.2314], ["O", "4a", 0.164, 0.8396, 0.7403], ["O", "4a", 0.2145, 0.4895, 0.4752], ["O", "4a", 0.2396, 1.0012, 0.4145]], "relaxed_in": "r²SCAN+U (U = 2.5 eV on Fe)", "starting_structure": "a measured one from the Crystallography Open Database"}, "values": {"magnetic_order": "antiferromagnetic", "kind_of_order_is_decided_in_this_method": true, "net_moment_μB_per_formula_unit": 0.0, "site_moments_μB": {"Fe": [4.01, -4.01], "O1": [0.07, -0.07], "O2": [0.07, -0.07], "O3": [0.06, -0.06], "O4": [0.06, -0.06], "O5": [0.07, -0.07], "O6": [0.09, -0.09]}, "list_of_orders": [{"order": "the ground state's order (spins opposed in none of the Fe–Fe pairs at 5.28 Å, all at 5.64 Å and all at 5.80 Å)", "energy_meV_per_magnetic_atom": -20}, {"order": "spins opposed in all of the Fe–Fe pairs at 5.28 Å, half at 5.64 Å and half at 5.80 Å", "energy_meV_per_magnetic_atom": -16.5}, {"order": "spins opposed in all of the Fe–Fe pairs at 5.28 Å, all at 5.64 Å and half at 5.80 Å", "energy_meV_per_magnetic_atom": -16.2}, {"order": "spins opposed in all of the Fe–Fe pairs at 5.28 Å, none at 5.64 Å and half at 5.80 Å", "energy_meV_per_magnetic_atom": -16.0}, {"order": "parallel spins", "energy_meV_per_magnetic_atom": 0}]}, "ground_state": {"method": "r²SCAN+U", "program": "dft", "energy_above_hull_meV_per_atom": 0}, "notes_on_the_results": {"notes": ["By their coarse meshes of k-points, the list's energies can be several meV off.", "Spins are parallel out to 5.28 Å, and opposed in all of the Fe–Fe pairs at 5.64 Å and in all at 5.80 Å. The spins form alternating (001) layers, 3.8 Å apart.", "This is the lowest state found from 12 collinear starts. The list's distances and energies, per Fe, are from rougher runs with fewer k-points, on the structure relaxed from parallel spins. With the full k-points, and relaxed only where that promised a gain, this state lies 20 meV per Fe below parallel spins. Relaxing this order promised next to no gain, so its structure is the one to which the parallel start relaxed. The list leaves out further states, from −10.3 up."]}}